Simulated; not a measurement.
{"formula": "Eu2B5O9Br", "space_group": "Pnn2", "property": "band gap", "method": {"name": "HSE06, without phonons or spin–orbit coupling", "program": "our DFT code", "known_error": "In our tests on three rock-salt chalcogenides of divalent europium, HSE06's gap was 1 to 1.5 eV narrower than the measured one, and we have no test on its other compounds."}, "notes": ["With divalent europium this gap depends on the code: VASP's is usually about 0.3 eV narrower than our DFT code's.", "HSE06 with spin–orbit coupling isn't set up here for magnets.", "The remaining notes are on the crystal's structure and ground state.", "r²SCAN can make the volume of a compound of divalent Eu 5% too small.", "r²SCAN puts europium's filled 4f states too high, so the real gap may be much wider than r²SCAN's.", "r²SCAN can choose the wrong magnetic order, or give one to a crystal that really has none."], "structure": {"cell": {"a": 11.377, "b": 11.508, "c": 6.48}, "sites": [["Eu", "4c", 0.0519, 0.2454, 0], ["Eu", "4c", 0.2376, 0.4665, 0.3444], ["B", "4c", 0.0015, 0.7502, 0.4687], ["B", "4c", 0.1734, 0.7248, 0.6963], ["B", "4c", 0.2006, 0.813, 0.3444], ["B", "4c", 0.2212, 0.2048, 0.5282], ["B", "4c", 0.2365, 0.0358, 0.3054], ["O", "4c", 0.0459, 0.715, 0.6533], ["O", "4c", 0.0725, 0.7924, 0.3158], ["O", "4c", 0.1158, 0.2622, 0.4249], ["O", "4c", 0.1799, 0.7535, 0.9143], ["O", "4c", 0.2125, 0.0763, 0.4977], ["O", "4c", 0.2282, 0.2214, 0.7479], ["O", "4c", 0.228, 0.8148, 0.5662], ["O", "4c", 0.2319, 0.9231, 0.244], ["O", "4c", 0.2318, 0.6122, 0.65], ["Br", "2a", 0, 0, 0.8669], ["Br", "2b", 0, 0.5, 0.1278]], "relaxed_in": "r²SCAN", "starting_structure": "a calculated one from the Materials Project"}, "values": {"band_gap_eV": 3.36, "gap_type": "direct", "valence_top_at": "Γ", "conduction_bottom_at": "Γ", "least_direct_gap_eV": 3.36, "band_gap_with_spin_orbit_eV": null}, "ground_state": {"method": "r²SCAN", "program": "our DFT code", "energy_above_hull_meV_per_atom": 0, "band_gap_eV": 1.16, "magnetic_order": "ferromagnetic"}, "notes_on_the_results": {"notes": ["Both edges belong to the majority spin."]}, "run_times": {"this_property": ["Our DFT code, HSE06 single point with band energies (68 atoms, 8 k-points, bands at 4 k-points, spin-polarised): 1.9 min on 32 vCPUs (AMD EPYC)."]}}